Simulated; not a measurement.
{"formula": "KMnCrCl6", "space_group": "P-31c", "property": "band gap", "method": {"name": "HSE06, without phonons or spin–orbit coupling", "program": "dft", "known_error": "In our tests on 44 magnetic insulators of 3d metals, HSE06 missed the measured gap, mostly an edge of absorption, by 0.7 eV on average, and was usually too wide."}, "notes": ["HSE06's band edges were sought on its k-mesh, at points where the ground state's bands lie at or near their edges, and where its own levels pointed to a narrower gap. So a place that symmetry doesn't fix is usually taken from those bands, and is only rough.", "Excitations within a partly filled d shell can absorb light far below this gap.", "Coordinates of k are in the reciprocal axes of the conventional cell.", "The remaining notes are on the crystal's structure and ground state.", "r²SCAN+U+rVV10 can choose the wrong magnetic order, or give one to a crystal that really has none."], "caution": "The crystal's structure or ground state is in some doubt; see the notes after the results.", "structure": {"cell": {"a": 6.36, "c": 13.467}, "sites": [["K", "2b", 0, 0, 0], ["Mn", "2c", "1/3", "2/3", 0.25], ["Cr", "2d", "2/3", "1/3", 0.25], ["Cl", "12i", 0.0201, 0.377, 0.6479]], "relaxed_in": "r²SCAN+U+rVV10 (U = 1.7 eV on Mn and 1 eV on Cr)", "starting_structure": "a calculated one from the Alexandria database"}, "values": {"band_gap_eV": 3.36, "gap_type": "direct", "valence_top_at": "near k = (0.66, −0.32, 0.26)", "conduction_bottom_at": "near k = (0.66, −0.32, 0.26)", "least_direct_gap_eV": 3.36, "sizes_of_the_largest_moments_within_atomic_spheres_μB": {"Mn": 4.5, "Cr": 2.78}}, "ground_state": {"method": "r²SCAN+U+rVV10", "program": "dft", "energy_above_hull_meV_per_atom": 18, "band_gap_eV": 2.28, "magnetic_order": "ferromagnetic", "kind_of_order_is_decided_in_this_method": false}, "notes_on_the_results": {"notes": ["Both edges belong to the majority spin.", "The conduction bands are as low at a point near k = (0.29, 0.29, 0.22), to within 0.01 eV.", "The remaining notes are on the crystal's structure and ground state.", "The magnetic order is undecided, since the lowest states are too close to rank with confidence."]}, "run_times": {"this_property": ["HSE06 single point with band energies (18 atoms, 32 k-points, bands at 2 k-points, spin-polarised): 87 s on 16 vCPUs (Intel Xeon)."]}}